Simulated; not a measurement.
{"formula": "AgAl5S8", "space_group": "F-43m", "property": "infrared spectrum", "method": {"name": "r²SCAN, from the harmonic vibrations at Γ and the Born charges", "program": "dft", "known_error": "In our tests of r²SCAN on 200 measured infrared and Raman lines of 41 crystals, half of the frequencies were within 1.6% and nine in ten within 7%, soft ones worst, but no intensity was compared with a measurement."}, "notes": ["By symmetry, the optical modes are 3A1 + 3E, seen in Raman spectra alone; 7T2, seen in both Raman and infrared spectra; and 3T1, seen in neither.", "Only a few kinds of bond are examined in naming a mode's motion, so it may also stretch others.", "The lines are at their harmonic, transverse frequencies. Stability away from Γ wasn't calculated. Intensities are areas, averaged over directions and for a mole of the formula as it's written. A relative one has the largest as 100, and is null where symmetry forbids the line. Only the main shares of the kinetic energy are given.", "The remaining notes are on the crystal's structure and ground state.", "r²SCAN puts Cu's and Ag's filled d levels too high, so such a compound's gap is typically 0.6 to 1.1 eV too narrow, and can close."], "values": {"infrared_active_lines": 7, "strongest_line_cm-1": 361, "its_intensity_km_per_mol": 4339, "total_intensity_km_per_mol": 8341, "highest_polar_longitudinal_frequency_cm-1": 482, "lines": [{"frequency_cm-1": 95, "symmetry": "T2", "relative_intensity": 0, "raman_active": true, "kinetic_energy": "Ag 68%, S 23%"}, {"frequency_cm-1": 113, "symmetry": "T1", "relative_intensity": null, "raman_active": false, "kinetic_energy": "Al 50%, S 50%"}, {"frequency_cm-1": 169, "symmetry": "E", "relative_intensity": null, "raman_active": true, "kinetic_energy": "Al 51%, S 49%"}, {"frequency_cm-1": 172, "symmetry": "T2", "relative_intensity": 3, "raman_active": true, "kinetic_energy": "S 55%, Al 45%"}, {"frequency_cm-1": 197, "symmetry": "T1", "relative_intensity": null, "raman_active": false, "kinetic_energy": "S 98%"}, {"frequency_cm-1": 232, "symmetry": "E", "relative_intensity": null, "raman_active": true, "kinetic_energy": "S 77%, Al 23%"}, {"frequency_cm-1": 263, "symmetry": "T2", "relative_intensity": 20, "raman_active": true, "kinetic_energy": "S 71%, Al 23%"}, {"frequency_cm-1": 308, "symmetry": "T2", "relative_intensity": 18, "raman_active": true, "kinetic_energy": "S 57%, Al 40%", "motion": "stretches Al–S"}, {"frequency_cm-1": 315, "symmetry": "T1", "relative_intensity": null, "raman_active": false, "kinetic_energy": "S 52%, Al 48%", "motion": "stretches Al–S"}, {"frequency_cm-1": 346, "symmetry": "E", "relative_intensity": null, "raman_active": true, "kinetic_energy": "S 75%, Al 25%", "motion": "stretches Al–S"}, {"frequency_cm-1": 359, "symmetry": "T2", "relative_intensity": 42, "raman_active": true, "kinetic_energy": "Al 56%, S 43%", "motion": "stretches Al–S"}, {"frequency_cm-1": 361, "symmetry": "T2", "relative_intensity": 100, "raman_active": true, "kinetic_energy": "S 62%, Al 38%", "motion": "stretches Al–S"}, {"frequency_cm-1": 368, "symmetry": "A1", "relative_intensity": null, "raman_active": true, "kinetic_energy": "S 100%"}, {"frequency_cm-1": 380, "symmetry": "A1", "relative_intensity": null, "raman_active": true, "kinetic_energy": "Al 67%, S 33%"}, {"frequency_cm-1": 461, "symmetry": "T2", "relative_intensity": 9, "raman_active": true, "kinetic_energy": "Al 61%, S 38%", "motion": "stretches Al–S"}, {"frequency_cm-1": 471, "symmetry": "A1", "relative_intensity": null, "raman_active": true, "kinetic_energy": "S 68%, Al 32%", "motion": "stretches Al–S"}]}, "structure": {"cell": {"a": 10.12}, "sites": [["Ag", "4a", 0, 0, 0], ["Al", "4c", 0.25, 0.25, 0.25], ["Al", "16e", 0.6318, 0.6318, 0.6318], ["S", "16e", 0.3832, 0.3832, 0.3832], ["S", "16e", 0.8632, 0.8632, 0.8632]], "relaxed_in": "r²SCAN", "starting_structure": "a calculated one from the Materials Project"}, "ground_state": {"method": "r²SCAN", "program": "dft", "energy_above_hull_meV_per_atom": 27, "magnetic_order": "none"}, "notes_on_the_results": {"notes": ["The Born charges, as means over directions and each element's atoms, are 0.56 for Ag, 3.09 for Al and −2.00 for S. A line's dipole needn't follow from the mean Born charges, since their principal values run from −2.91 to −1.66 for S. A flat surface's strongest phonon polariton, at which the permittivity is −1, lies at 433 cm⁻¹."]}, "run_times": {"this_property": ["r²SCAN DFPT Γ-point phonons, permittivity and Born charges with their ground state (14 atoms, 4×4×4 k-mesh, further k-points of its own for the field's response): 20 s on 16 vCPUs (Intel Xeon)."]}}